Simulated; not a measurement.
{"formula": "Y5Rh15B4", "space_group": "P4/mmm", "property": "magnetic ground state among collinear orders", "method": {"name": "r²SCAN", "program": "dft", "known_error": "On metals with no moment on V to Ni or in an f shell in our tests, it told rightly whether a magnet has a net moment or is an antiferromagnet in 4 of 7, gave moments to 7 of 18 that have no magnetic order, and made weak magnets' moments several times too large. Its competing phases and elements may have used any of our builds. Put on one zero, their energies agreed within 0.13 meV per atom in nine of ten, but about one magnetic run in fifty ended in another state."}, "notes": ["The moments are spins alone, and a site's is that within a sphere whose radius is about 0.4 of its atom's shortest bond.", "A label such as Rh1 counts that element's sites, in the structure's order.", "The polarisation is averaged over about 0.1 eV."], "caution": "Some of these results are doubtful; see the notes after them.", "structure": {"cell": {"a": 4.172, "c": 20.426}, "sites": [["Y", "1a", 0, 0, 0], ["Y", "2g", 0, 0, 0.2021], ["Y", "2g", 0, 0, 0.4033], ["Rh", "1c", 0.5, 0.5, 0], ["Rh", "2e", 0, 0.5, 0.5], ["Rh", "2h", 0.5, 0.5, 0.2051], ["Rh", "2h", 0.5, 0.5, 0.4113], ["Rh", "4i", 0, 0.5, 0.1013], ["Rh", "4i", 0, 0.5, 0.3027], ["B", "2h", 0.5, 0.5, 0.1033], ["B", "2h", 0.5, 0.5, 0.3128]], "relaxed_in": "r²SCAN", "starting_structure": "a calculated one from the Materials Project"}, "values": {"magnetic_order": "ferromagnetic", "kind_of_order_is_decided_in_this_method": false, "net_moment_μB_per_formula_unit": 0.95, "magnetisation_T": 0.031, "site_moments_μB": {"Rh1": 0.15, "Rh3": 0.09, "Rh5": 0.12, "Rh6": 0.04}, "spin_polarisation_at_fermi_level_percent": 0}, "ground_state": {"method": "r²SCAN", "program": "dft", "energy_above_hull_meV_per_atom": 23}, "notes_on_the_results": {"notes": ["The magnetic order is undecided, since the lowest states are too close to rank with confidence. One of them has opposed spins and no net moment, and the values are for another. DFT often gives a metal weak moments that the real one lacks, so this one's may not be real.", "No state is clearly lower than this one, of those found from 11 collinear starts. With the full k-points, and relaxed only where that promised a gain, the best other state, in which the share of Rh1–Rh1 pairs that are opposed is all at 20.43 Å, lies 0.1 meV per magnetic atom lower. That is so slight that parallel spins are shown by convention. The atoms that count as magnetic here are 47% of the Rh."]}}